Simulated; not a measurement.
{"formula": "SrCaLa2In4", "space_group": "R-3m", "property": "optical response and colour of a metal", "method": {"name": "r²SCAN", "program": "dft", "known_error": "In our tests on 21 metals, its reflectance near 633 nm missed the measured one by 4 percentage points in the median, but by 19 to 28 in copper, TiN and AuAl₂, and in an earlier test by 38 in VN."}, "notes": ["The spectrum is that of independent particles, without local fields or spin–orbit coupling. The free electrons' damping isn't calculated, but taken as 0.1 eV. The transitions between bands are smeared by 0.1 eV, and their lifetimes, which would smooth peaks and dips, are left out.", "A reflectance is a flat surface's at normal incidence, and the colour is that of its mirror reflection in daylight. They and ε are means over polarisations. The film is free-standing and has that mean ε, and the sunlight is AM1.5G. The sphere is far smaller than the wavelength, and a value for a range is a mean over photon energy.", "r²SCAN misplaces the f levels of La, so the transitions from or to them are unreliable.", "The lowest plasmon is taken as the first energy at which ε₁ rises through zero with an ε₂ under 2, or under 5 if that zero is sharp. The strongest peak of energy loss can lie far higher. Over 8 eV ε₁ often grazes zero, so the plasmon can be many eV wide, and another zero could have counted. Its energy hasn't been tested against measurement."], "structure": {"cell": {"a": 5.587, "c": 27.484}, "sites": [["Sr", "3a", 0, 0, 0], ["Ca", "3b", 0, 0, 0.5], ["La", "6c", 0, 0, 0.2485], ["In", "6c", 0, 0, 0.1262], ["In", "6c", 0, 0, 0.3769]], "relaxed_in": "r²SCAN", "starting_structure": "a calculated one from the Alexandria database"}, "values": {"unscreened_plasma_energy_of_free_electrons_eV": 4.26, "polarisation_of_plasmon_and_onset": "none, as they are those of the mean ε", "lowest_plasmon_eV": 10.23, "interband_onset_eV": null, "reflectance_percent": {"450 nm": 66, "550 nm": 69, "633 nm": 65, "650 nm": 63}, "permittivity_at_633_nm": {"ε1": -7.6, "ε2": 29}, "interband_ε2": {"0.5 eV": 19, "0.75 eV": 20, "1 eV": 18, "1.25 eV": 25, "1.5 eV": 22, "2 eV": 28, "3 eV": 5.5, "5 eV": 5.7}, "plasmonic_quality_−ε1/ε2_at_633_nm": 0.26, "colour_CIELAB": {"L*": 86, "a*": -3, "b*": 2, "C*": 4}, "sunlight_absorbed_by_an_opaque_piece_percent": 39, "daylight_through_a_10_nm_film_percent": 21, "width_of_hyperbolic_range_eV": 0.0, "absorption_of_a_small_sphere_in_water_um2_per_um3": {"400 to 700 nm": 22, "700 to 1350 nm": 5.6}, "mean_interband_ε2_from_800_to_2500_nm": 21}, "ground_state": {"method": "r²SCAN", "program": "dft", "energy_above_hull_meV_per_atom": 26, "magnetic_order": "none"}, "notes_on_the_results": {"notes": ["The mean ε₁ first rises through zero at 1.02 eV, but with an ε₂ of 20 that is too damped to count as a plasmon. The lowest zero that is sharp, or has little loss, is the plasmon at 10.23 eV.", "Up to 8 eV, the mean ε₂ of the transitions between bands has local peaks of 31 at 1.8 eV, 7.0 at 3.5 eV and 5.6 at 5.0 eV. It is already over 1 at 0.3 eV, the lowest energy that is looked at, so no onset is given. A clear window, in which it stays under 1 just above the plasmon, is looked for only where the plasmon lies under 5 eV.", "Between 0.5 and 5 eV, a small sphere of it in water absorbs with its most prominent peak at 4.48 eV, where its cross-section for each volume is 102 μm² per μm³ and ε is −2.1 + 3.9i. The sphere's plasmon needs ε₁ near −3.5 and a small ε₂."]}, "run_times": {"this_property": ["r²SCAN single point with independent-particle optics (8 atoms, 256 k-points, 149 bands, k·p interpolation between the k-points): 81 s on 4 vCPUs (AMD EPYC)."]}}